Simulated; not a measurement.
{"formula": "NaCaBr3", "space_group": "R-3", "property": "orbital make-up of the electronic states", "method": {"name": "r²SCAN+rVV10, with Löwdin's projections of the states", "program": "our DFT code", "known_error": "In our tests on 61 crystals, our DFT code and VASP agreed within 0.05 eV on a centre and 1 point on a share nine times in ten, but another choice of orbitals often changes a share by 10 to 60% of itself, and typically moves a centre by 0.1 eV, or by 0.3 for an early metal's d and 0.7 for a metal's p."}, "notes": ["Our DFT code projects the states on free atoms' orbitals, made orthogonal by Löwdin's method, and our own script averages over energy, so counts and shares are approximate.", "A shell's centre is the mean energy of the middle 80% of its filled states, over all its element's atoms, and its marks are the means around their 10% and 90% points. Its count includes its share of the bonds, so a formally empty shell has one too.", "Energies are from the valence-band top, and states are counted down to −17 eV. A shell may have gaps between its marks, so its centre is a mean and needn't be a level. Weight in a distant band can pull a mark far out, and the centre too.", "The shares of the highest filled and the lowest empty state are means over any states that are degenerate with them. Those within 0.3 eV can differ, since a flatter band nearby can outweigh that state.", "The empty d shell of Ca is projected on for the shares, and not for the counts.", "The d shell of Ca is wide enough to take in part of the neighbours' states, so its weight in the filled states can be too high.", "These states are calculated without spin–orbit coupling, which would split Br 4p.", "The remaining notes are on the crystal's structure and ground state.", "The gap of a halide in r²SCAN+rVV10 is typically 25 to 35% too narrow, by our tests."], "caution": "Some of these results are doubtful; see the notes after them.", "structure": {"cell": {"a": 7.301, "c": 19.821}, "sites": [["Na", "6c", 0, 0, 0.1486], ["Ca", "6c", 0, 0, 0.3434], ["Br", "18f", 0.0105, 0.314, 0.2505]], "relaxed_in": "r²SCAN+rVV10", "starting_structure": "a calculated one, made by putting other elements into a structure from the Materials Project or the Crystallography Open Database and relaxing it with the learned potential PET-OMat"}, "values": {"filled_shells": {"Br 4p": {"electrons_per_atom": 5.7, "centre_eV": -0.99, "lower_mark_eV": -2.0, "upper_mark_eV": -0.3}}, "shares_within_0.3_eV_of_the_valence_band_top_percent": {"Br 4p": 98, "Ca 3d": 1, "the rest": 1}, "shares_within_0.3_eV_of_the_conduction_band_bottom_percent": {"Br 4p": 2, "Ca 3d": 1, "the rest": 97}, "shares_of_the_highest_filled_state_percent": {"Br 4p": 99, "the rest": 1}, "shares_of_the_lowest_empty_state_percent": {"the rest": 100}}, "ground_state": {"method": "r²SCAN+rVV10", "program": "our DFT code", "energy_above_hull_meV_per_atom": 6, "magnetic_order": "none"}, "notes_on_the_results": {"notes": ["The rest of the states lies in shells that aren't named, such as most elements' outer s, or in no orbital, as between the atoms. At the conduction-band bottom it is so large that the named shells are a poor description. Most metals' empty p shells aren't projected on, so their neighbours' counts and shares take in part of that weight."]}, "run_times": {"this_property": ["Our DFT code, r²SCAN+rVV10 single point with density of states, 2 runs (10 atoms, 4×4×4 k-mesh, 9×9×9 k-mesh for the density of states): 12 to 17 s each on 16 vCPUs.", "Of these, the runs added for the analysis of the shells (methods run: r²SCAN+rVV10) used 3.2 vCPU-minutes.", "Of these, the runs added for the analysis of the band edges (methods run: r²SCAN+rVV10) used 4.5 vCPU-minutes.", "A calculation may also rest on runs that weren't added for it."]}}